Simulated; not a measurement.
{"material": "amorphous P₀.₆Zr₀.₄O₂.₃ on monolayer WS₂", "family": "amorphous insulators on monolayer channels", "design": {"channel": "WS2", "host": "P", "guest": "Zr", "share": 0.4, "nitrogen": 0}, "what": "one periodic stack of amorphous P₀.₆Zr₀.₄O₂.₃ and monolayer WS₂, with two interfaces", "formula": "W12Zr15H8O89P22S24", "method": "A stack is periodic, with one perfect trigonal prismatic sheet of 12 formula units between the two faces of a film of the insulator. The film was melted and quenched alone by the learned potential PET-MAD, with every mass set to 25 u, and four hydrogens on each face, which extra anions balance (two H₂O in an oxide). Restraints kept it within 21 Å, the anions apart, and each hydrogen on an anion near its face. That potential, with D3's dispersion, laid the sheet on the film and set the stack's height. Then r²SCAN+rVV10 relaxed its atoms for up to about eight steps at Γ, and r²SCAN at one other k-point lined up the sheet and the film's middle by the potentials at their atoms. The insulator's edges are medians over 6 cells of the glass alone, which PET-MAD quenched and r²SCAN relaxed. They are from PBE0 with 1/ε∞ of exact exchange, in one snapshot of PET-MAD's zero-point and 300 K vibrations. The sheet is cut from the 2H crystal, as r²SCAN+rVV10 relaxes that. Its edges are the free sheet's in HSE06, each moved as spin–orbit coupling moves r²SCAN's. The code is our DFT code, but for the crystal, the spin–orbit shifts and the glass's ε∞, which are VASP's.", "check_against_measurements": {"summary": "This method failed its check, against 20 barriers for holes by photoemission on MoS₂ and WS₂ of one or more layers. A change of insulator was 1.31 eV off (root mean square), where 0.5 was allowed and predicting no change gives 1.28. The values were 1.0 eV off, and the worst, one each of TiO₂ and ZnO, 2.5 eV. Three changes of channel on silica were 0.95 eV off, against 0.57. Six conduction edges by internal photoemission were from 0.4 eV too low to 1.4 eV too high. These figures are from before hydrogen was tethered to the anions in the melt. The channel's gap, which the barrier for electrons subtracts, is unchecked, as are the density, the permittivity and the bonds.", "properties": {}}, "caveats": ["The barriers rest on the dipoles of the film's faces, which the potential and the assumed amount of hydrogen set, and the standard errors leave that out. The potential feels no long-range field, and nothing keeps a film unpolarised. So a stack's barriers are for the film's middle, between faces whose own can differ by 2 eV. An insulator that is grown on a sheet may meet it quite differently, and its screening of the sheet's gap isn't included.", "A stack has a gap if r²SCAN gives it over 0.3 eV at its one k-point. The others are averaged in, and the mean is unsound if they are the majority.", "By our own rule, a cell is partly crystallised if its cations' strongest Bragg peak is over half a perfect crystal's. Glassy ones have 0.15 to 0.4 of it, and some lie between.", "The hybrid's gaps of these glasses can miss those of real films by about 2 eV either way. Silica's is 9.9 eV against a measured 8.9 (Afanas'ev and Stesmans, 2000).", "The quick quench leaves defects in some films, such as molecules of water, or silicon with under four anions."], "this_stack": {"electron_barrier_ev": 1.104, "hole_barrier_ev": 4.387, "r2scan_gap_at_one_k_point_ev": 2.24}, "mean_of_all_stacks": {"electron_barrier_ev": 1.381, "hole_barrier_ev": 4.11, "percent_with_a_gap": 100.0}, "partly_crystallised": false, "strongest_bragg_peak_of_the_cations": 0.183, "closest_pair_across_without_hydrogen": {"atoms": "S–O", "angstrom": 2.98}, "hydrogens_on_no_anion": 0, "oxygens_with_two_or_more_hydrogens": 1, "quench_ps": 14.1, "structure_from_learned_potential": {"lattice_angstrom": [[10.97, 0.0, 0.0], [-5.485, 9.5, 0.0], [0.0, 0.0, 27.284]], "sites_fractional": [["W", 0.1704, 0.675, 0.0579], ["S", 0.8378, 0.3414, 0.0002], ["S", 0.8357, 0.3403, 0.1139], ["W", 0.3374, 0.0082, 0.0575], ["S", 0.0042, 0.6754, 0.0005], ["S", 0.0029, 0.674, 0.1149], ["W", 0.1706, 0.1749, 0.0577], ["S", 0.8379, 0.8424, 0.0006], ["S", 0.8365, 0.8411, 0.1151], ["W", 0.3376, 0.5083, 0.0572], ["S", 0.0033, 0.1737, 0.0007], ["S", 0.0042, 0.1753, 0.1148], ["W", 0.5036, 0.8413, 0.0568], ["S", 0.1709, 0.5095, 0.0009], ["S", 0.1712, 0.5082, 0.1146], ["W", 0.5036, 0.3409, 0.0572], ["S", 0.1707, 0.0084, 0.001], ["S", 0.1706, 0.0083, 0.115], ["W", 0.6708, 0.6749, 0.0573], ["S", 0.3363, 0.3408, 0.0], ["S", 0.3375, 0.3421, 0.1145], ["W", 0.837, 0.0078, 0.058], ["S", 0.5042, 0.6749, 0.9998], ["S", 0.5041, 0.6756, 0.1142], ["W", 0.6699, 0.1737, 0.0569], ["S", 0.336, 0.841, 0.0003], ["S", 0.3381, 0.842, 0.1146], ["W", 0.837, 0.5079, 0.0573], ["S", 0.5034, 0.1738, 0.9998], ["S", 0.5044, 0.1749, 0.1144], ["W", 0.0035, 0.8414, 0.0579], ["S", 0.671, 0.5083, 0.0001], ["S", 0.6705, 0.508, 0.1144], ["W", 0.0041, 0.3412, 0.0576], ["S", 0.6719, 0.0078, 1.0], ["S", 0.6684, 0.0069, 0.114], ["P", 0.0876, 0.5343, 0.3867], ["O", 0.5188, 0.872, 0.7435], ["O", 0.6044, 0.4297, 0.539], ["P", 0.3979, 0.4458, 0.7337], ["P", 0.1377, 0.3458, 0.8541], ["O", 0.5282, 0.7103, 0.8429], ["O", 0.964, 0.8711, 0.812], ["O", 0.9451, 0.8526, 0.2569], ["O", 0.4373, 0.3389, 0.4279], ["O", 0.3248, 0.0903, 0.7746], ["O", 0.9924, 0.2214, 0.2747], ["O", 0.1308, 0.149, 0.5721], ["Zr", 0.2859, 0.0984, 0.5688], ["O", 0.8012, 0.2708, 0.2805], ["O", 0.9737, 0.0686, 0.4863], ["O", 0.9885, 0.1692, 0.6405], ["O", 0.348, 0.8873, 0.8306], ["O", 0.7668, 0.246, 0.3909], ["Zr", 0.3946, 0.9643, 0.7594], ["O", 0.5744, 0.0933, 0.8222], ["O", 0.8839, 0.6978, 0.3321], ["P", 0.5456, 0.4274, 0.5897], ["O", 0.828, 0.7725, 0.8853], ["O", 0.5581, 0.1225, 0.7109], ["O", 0.1974, 0.248, 0.8555], ["O", 0.3437, 0.2139, 0.5055], ["Zr", 0.4242, 0.8255, 0.3895], ["O", 0.6331, 0.6136, 0.4592], ["O", 0.7871, 0.1546, 0.4736], ["O", 0.634, 0.0131, 0.5614], ["P", 0.6184, 0.7413, 0.462], ["P", 0.9841, 0.0999, 0.5918], ["P", 0.0542, 0.7998, 0.6207], ["O", 0.4569, 0.4544, 0.8454], ["O", 0.3581, 0.9469, 0.3382], ["O", 0.0905, 0.9207, 0.8961], ["O", 0.6504, 0.9123, 0.2475], ["O", 0.9168, 0.4841, 0.6011], ["O", 0.6606, 0.4683, 0.6292], ["O", 0.8395, 0.5124, 0.4859], ["O", 0.5528, 0.4718, 0.7282], ["O", 0.2437, 0.6375, 0.3822], ["O", 0.085, 0.3581, 0.9055], ["O", 0.814, 0.1409, 0.2041], ["P", 0.9703, 0.8133, 0.8624], ["O", 0.607, 0.7788, 0.5156], ["Zr", 0.7945, 0.1771, 0.824], ["O", 0.3005, 0.8863, 0.4321], ["O", 0.7088, 0.0212, 0.6835], ["Zr", 0.8975, 0.2208, 0.3423], ["O", 0.0071, 0.7477, 0.5688], ["Zr", 0.394, 0.6172, 0.6303], ["O", 0.2632, 0.5078, 0.8431], ["O", 0.421, 0.7873, 0.5894], ["O", 0.3888, 0.1069, 0.8735], ["P", 0.6597, 0.4755, 0.7694], ["O", 0.1659, 0.7517, 0.6358], ["O", 0.1376, 0.9581, 0.6228], ["O", 0.5129, 0.8088, 0.3262], ["O", 0.3001, 0.6718, 0.686], ["O", 0.1945, 0.4812, 0.612], ["P", 0.7098, 0.1599, 0.7025], ["P", 0.8902, 0.8348, 0.3064], ["O", 0.9847, 0.3911, 0.2118], ["O", 0.021, 0.6336, 0.3872], ["O", 0.7881, 0.0045, 0.8397], ["O", 0.0472, 0.4502, 0.4338], ["P", 0.8895, 0.6551, 0.3868], ["P", 0.177, 0.6947, 0.689], ["O", 0.0213, 0.307, 0.8173], ["Zr", 0.6394, 0.431, 0.4643], ["O", 0.5824, 0.0083, 0.4189], ["Zr", 0.7741, 0.9807, 0.5191], ["O", 0.9992, 0.6867, 0.8592], ["Zr", 0.9891, 0.5762, 0.5304], ["O", 0.4923, 0.5321, 0.5918], ["O", 0.7554, 0.5215, 0.397], ["O", 0.7739, 0.4736, 0.7385], ["O", 0.7551, 0.8792, 0.4458], ["O", 0.7912, 0.278, 0.6645], ["O", 0.7138, 0.6112, 0.7972], ["O", 0.2012, 0.1116, 0.4269], ["O", 0.7372, 0.8594, 0.745], ["O", 0.427, 0.2783, 0.6025], ["O", 0.9852, 0.1791, 0.4013], ["O", 0.2227, 0.3285, 0.4668], ["P", 0.6827, 0.1593, 0.4349], ["O", 0.8307, 0.3018, 0.883], ["P", 0.4749, 0.9293, 0.5653], ["O", 0.3547, 0.4612, 0.684], ["Zr", 0.3678, 0.2352, 0.8231], ["P", 0.3023, 0.2477, 0.4558], ["O", 0.0347, 0.4406, 0.3422], ["O", 0.7933, 0.2016, 0.7503], ["O", 0.0359, 0.5605, 0.6964], ["O", 0.4228, 0.9002, 0.5093], ["P", 0.6577, 0.8868, 0.3005], ["O", 0.9342, 0.7811, 0.4201], ["Zr", 0.7481, 0.817, 0.8188], ["O", 0.6068, 0.227, 0.4591], ["P", 0.4567, 0.0111, 0.8632], ["P", 0.6312, 0.8702, 0.7115], ["O", 0.4186, 0.5714, 0.7692], ["Zr", 0.9865, 0.9973, 0.4189], ["P", 0.8953, 0.2539, 0.2434], ["O", 0.3051, 0.313, 0.7605], ["O", 0.5779, 0.7607, 0.6716], ["O", 0.9269, 0.1808, 0.5573], ["O", 0.5112, 0.9805, 0.9079], ["Zr", 0.8332, 0.5044, 0.6657], ["O", 0.9661, 0.9542, 0.3438], ["Zr", 0.9993, 0.356, 0.6066], ["O", 0.5812, 0.3428, 0.7996], ["O", 0.7256, 0.7881, 0.31], ["O", 0.8732, 0.9472, 0.5811], ["O", 0.493, 0.7224, 0.4319], ["P", 0.2728, 0.8599, 0.4865], ["O", 0.2207, 0.9462, 0.5125], ["O", 0.0343, 0.4188, 0.5312], ["O", 0.7483, 0.0177, 0.3317], ["O", 0.2111, 0.8121, 0.7261], ["O", 0.4156, 0.015, 0.5876], ["O", 0.931, 0.7224, 0.6563], ["O", 0.1762, 0.7038, 0.4958], ["P", 0.4222, 0.5627, 0.8281], ["Zr", 0.0222, 0.2803, 0.4768], ["H", 0.3865, 0.9744, 0.3048], ["H", 0.3183, 0.0009, 0.3514], ["H", 0.7473, 0.0445, 0.22], ["H", 0.038, 0.4719, 0.2326], ["H", 0.188, 0.9611, 0.8853], ["H", 0.9877, 0.3464, 0.9031], ["H", 0.9318, 0.6113, 0.8386], ["H", 0.7633, 0.2856, 0.9085]]}, "structure_after_r2scan": {"lattice_angstrom": [[10.97, 0.0, 0.0], [-5.485, 9.5, 0.0], [0.0, 0.0, 27.284]], "sites_fractional": [["W", 0.2097, 0.7008, 0.0556], ["S", 0.8772, 0.3676, 0.999], ["S", 0.876, 0.3664, 0.1131], ["W", 0.3763, 0.0335, 0.0553], ["S", 0.0425, 0.7003, 0.9981], ["S", 0.0431, 0.7006, 0.1133], ["W", 0.21, 0.2001, 0.0552], ["S", 0.8766, 0.8676, 0.9983], ["S", 0.876, 0.8669, 0.1136], ["W", 0.3769, 0.534, 0.0555], ["S", 0.0423, 0.1995, 0.9982], ["S", 0.0441, 0.1999, 0.1127], ["W", 0.5425, 0.8664, 0.0549], ["S", 0.2105, 0.5346, 0.9984], ["S", 0.2105, 0.5344, 0.1131], ["W", 0.5432, 0.3671, 0.0555], ["S", 0.2092, 0.033, 0.9979], ["S", 0.2101, 0.0339, 0.113], ["W", 0.7098, 0.7005, 0.0556], ["S", 0.3767, 0.3672, 0.9977], ["S", 0.3763, 0.3668, 0.1129], ["W", 0.876, 0.0332, 0.0558], ["S", 0.5433, 0.6998, 0.9977], ["S", 0.543, 0.7008, 0.113], ["W", 0.7093, 0.1997, 0.0555], ["S", 0.3755, 0.8668, 0.9974], ["S", 0.3768, 0.8673, 0.1128], ["W", 0.8762, 0.5341, 0.0559], ["S", 0.5433, 0.2006, 0.9978], ["S", 0.5428, 0.2001, 0.1129], ["W", 0.0427, 0.867, 0.0558], ["S", 0.7101, 0.5338, 0.998], ["S", 0.7093, 0.5337, 0.1132], ["W", 0.0439, 0.3671, 0.0558], ["S", 0.7105, 0.0338, 0.9977], ["S", 0.7074, 0.0318, 0.1125], ["P", 0.0707, 0.5243, 0.3886], ["O", 0.5001, 0.8666, 0.7423], ["O", 0.5888, 0.4225, 0.5409], ["P", 0.3805, 0.4355, 0.734], ["P", 0.124, 0.3559, 0.8541], ["O", 0.5201, 0.7109, 0.8402], ["O", 0.9541, 0.8549, 0.8001], ["O", 0.92, 0.8518, 0.2602], ["O", 0.4203, 0.3315, 0.4298], ["O", 0.3001, 0.0788, 0.7812], ["O", 0.0054, 0.1941, 0.2871], ["O", 0.1145, 0.1414, 0.5727], ["Zr", 0.2702, 0.0911, 0.5711], ["O", 0.8256, 0.255, 0.273], ["O", 0.9562, 0.06, 0.4891], ["O", 0.9757, 0.1603, 0.6424], ["O", 0.3651, 0.9053, 0.8359], ["O", 0.7538, 0.2378, 0.3929], ["Zr", 0.3875, 0.9719, 0.7607], ["O", 0.5701, 0.1089, 0.8081], ["O", 0.8647, 0.6915, 0.3341], ["P", 0.5312, 0.42, 0.592], ["O", 0.8406, 0.7653, 0.8772], ["O", 0.55, 0.1234, 0.7109], ["O", 0.1815, 0.2564, 0.8597], ["O", 0.3312, 0.2075, 0.5077], ["Zr", 0.4061, 0.8184, 0.3904], ["O", 0.6155, 0.6056, 0.4606], ["O", 0.7687, 0.1428, 0.4757], ["O", 0.6162, 0.0029, 0.564], ["P", 0.6006, 0.7332, 0.4635], ["P", 0.9688, 0.0908, 0.5939], ["P", 0.0384, 0.7933, 0.6226], ["O", 0.4412, 0.453, 0.8464], ["O", 0.3418, 0.9388, 0.3385], ["O", 0.1104, 0.9113, 0.8762], ["O", 0.6339, 0.8998, 0.2491], ["O", 0.9041, 0.4794, 0.6039], ["O", 0.647, 0.4602, 0.6308], ["O", 0.8236, 0.5073, 0.4879], ["O", 0.5336, 0.4591, 0.726], ["O", 0.2263, 0.6296, 0.3844], ["O", 0.0744, 0.3844, 0.9035], ["O", 0.862, 0.106, 0.2077], ["P", 0.9741, 0.8003, 0.8489], ["O", 0.5883, 0.7695, 0.5173], ["Zr", 0.7789, 0.1673, 0.8286], ["O", 0.2809, 0.8763, 0.4342], ["O", 0.6951, 0.0159, 0.6841], ["Zr", 0.8835, 0.2072, 0.3435], ["O", 0.9931, 0.7415, 0.5705], ["Zr", 0.3752, 0.6075, 0.6321], ["O", 0.2526, 0.5138, 0.8398], ["O", 0.3995, 0.7757, 0.59], ["O", 0.424, 0.1369, 0.8746], ["P", 0.6365, 0.4635, 0.7689], ["O", 0.1498, 0.7455, 0.6379], ["O", 0.1206, 0.9518, 0.6249], ["O", 0.4894, 0.7986, 0.3269], ["O", 0.2817, 0.6619, 0.6877], ["O", 0.1756, 0.4732, 0.613], ["P", 0.7018, 0.1561, 0.7053], ["P", 0.8667, 0.828, 0.31], ["O", 0.0368, 0.3525, 0.2132], ["O", 0.0018, 0.6215, 0.3863], ["O", 0.7936, 0.0003, 0.8378], ["O", 0.0313, 0.4451, 0.437], ["P", 0.8725, 0.6462, 0.3883], ["P", 0.1635, 0.6921, 0.6917], ["O", 0.0075, 0.3074, 0.8167], ["Zr", 0.623, 0.4234, 0.4663], ["O", 0.564, 0.0011, 0.4201], ["Zr", 0.7566, 0.9705, 0.5218], ["O", 0.0028, 0.6736, 0.8448], ["Zr", 0.9722, 0.5676, 0.5328], ["O", 0.477, 0.5239, 0.5941], ["O", 0.7385, 0.5122, 0.3987], ["O", 0.7519, 0.4574, 0.7399], ["O", 0.7389, 0.8707, 0.4481], ["O", 0.7851, 0.2744, 0.6667], ["O", 0.6915, 0.6015, 0.795], ["O", 0.1854, 0.1031, 0.4298], ["O", 0.7175, 0.8485, 0.744], ["O", 0.4124, 0.2705, 0.6045], ["O", 0.9687, 0.1695, 0.4049], ["O", 0.2052, 0.3185, 0.4699], ["P", 0.6674, 0.1511, 0.4364], ["O", 0.8234, 0.3212, 0.8787], ["P", 0.4567, 0.9196, 0.5671], ["O", 0.3326, 0.4488, 0.6847], ["Zr", 0.3453, 0.231, 0.8282], ["P", 0.2866, 0.2396, 0.4583], ["O", 0.0199, 0.4268, 0.3452], ["O", 0.7861, 0.1933, 0.7524], ["O", 0.0208, 0.5612, 0.7006], ["O", 0.4074, 0.8951, 0.5108], ["P", 0.636, 0.8769, 0.3022], ["O", 0.919, 0.7708, 0.4225], ["Zr", 0.7422, 0.8109, 0.8172], ["O", 0.5937, 0.2211, 0.4608], ["P", 0.4854, 0.0435, 0.8577], ["P", 0.6133, 0.8638, 0.7114], ["O", 0.4087, 0.566, 0.7678], ["Zr", 0.9706, 0.9873, 0.4224], ["P", 0.9296, 0.2257, 0.2455], ["O", 0.2896, 0.3058, 0.7626], ["O", 0.5595, 0.7557, 0.6706], ["O", 0.9077, 0.1692, 0.5599], ["O", 0.5968, 0.0455, 0.89], ["Zr", 0.8197, 0.499, 0.6686], ["O", 0.9418, 0.9452, 0.3483], ["Zr", 0.9804, 0.3454, 0.6091], ["O", 0.5527, 0.3342, 0.7995], ["O", 0.7025, 0.7782, 0.3155], ["O", 0.8584, 0.9376, 0.5831], ["O", 0.4768, 0.7166, 0.4332], ["P", 0.2558, 0.8521, 0.4887], ["O", 0.2036, 0.939, 0.5144], ["O", 0.0122, 0.4068, 0.5334], ["O", 0.7232, 0.0087, 0.3337], ["O", 0.2029, 0.8129, 0.7275], ["O", 0.3978, 0.0053, 0.5899], ["O", 0.9143, 0.7163, 0.6578], ["O", 0.1612, 0.6963, 0.4993], ["P", 0.4118, 0.5627, 0.8269], ["Zr", 0.0048, 0.2715, 0.4784], ["H", 0.3686, 0.9594, 0.3046], ["H", 0.3043, 0.9971, 0.3498], ["H", 0.7803, 0.0175, 0.2208], ["H", 0.0906, 0.4384, 0.2315], ["H", 0.1767, 0.8791, 0.8839], ["H", 0.9765, 0.3722, 0.8999], ["H", 0.9275, 0.5886, 0.8306], ["H", 0.7619, 0.3003, 0.9063]]}, "definitions": "The barrier for holes is the channel's valence edge less the insulator's, and that for electrons is the insulator's conduction edge less the channel's. By our own rule, the glass's valence edge passes over one filled level for every 20 anions, which in oxides usually puts it 0.2 to 0.7 eV under the highest, and with nitrogen can put it further. Its conduction edge passes over up to as many empty levels that are spread over fewer than ten atoms.", "run_times": ["r²SCAN and HSE06 on the channel in our DFT code, 2 runs (3 to 12 atoms): 22 to 28 s each on 16 vCPUs (AMD EPYC, Intel Xeon).", "melt, quench and vibrations of the glass with PET-MAD, 6 runs (99 atoms): 1,820 to 2,513 s each on 4 vCPUs (AMD EPYC).", "r²SCAN relaxation of the glass in our DFT code, 6 runs (99 atoms): 142 to 941 s each on 16 vCPUs (AMD EPYC, Intel Xeon).", "levels of the glass in our DFT code, once with HSE06 and twice with dielectric-dependent PBE0, 6 runs (99 atoms): 174 to 318 s each on 16 vCPUs (AMD EPYC).", "melt and quench of the film with PET-MAD, 16 runs (134 atoms): 1,453 to 2,413 s each on 4 vCPUs (AMD EPYC, Intel Xeon).", "relaxation of the sheet on the film with PET-MAD and D3, 16 runs (170 atoms): 520 to 1,025 s each on 4 vCPUs (AMD EPYC).", "r²SCAN+rVV10 relaxation of the stack in our DFT code, 16 runs (170 atoms): 60 to 242 s each on 16 vCPUs (AMD EPYC, Intel Xeon)."]}